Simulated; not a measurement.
{"formula": "CoP", "space_group": "Pnma", "property": "pair of antisites", "of": {"defect": "Co and P on each other's sites", "charge": 0}, "method": {"name": "r²SCAN supercell, relaxed in a fixed cell", "program": "dft", "known_error": "It wasn't checked against measurement; in our tests larger cells changed it by up to 0.52 eV, and may change it by more where the two atoms aren't neighbours or leave their sites."}, "notes": ["Two nearby atoms of unlike elements, from among Co and P, were exchanged in a ferromagnetic supercell of 64 atoms that repeats every 9.9 Å, and all atoms were relaxed in the fixed cell."], "caution": "The crystal's structure or ground state is in some doubt; see the notes after the results.", "values": {"energy_to_exchange_two_nearby_atoms_eV": 3.9}, "structure": {"cell": {"a": 5.004, "b": 3.259, "c": 5.546}, "sites": [["Co", "4c", -0.0015, 0.25, 0.2014], ["P", "4c", 0.1923, 0.25, 0.581]], "relaxed_in": "r²SCAN", "starting_structure": "a measured one from the Crystallography Open Database"}, "ground_state": {"method": "r²SCAN", "program": "dft", "energy_above_hull_meV_per_atom": 0, "magnetic_order": "ferromagnetic"}, "notes_on_the_results": {"notes": ["The cheapest pair is Co–P (2.19 Å), whose exchange takes 3.90 eV.", "The mean distance to the atoms that were nearest to each site goes from 2.28 to 2.45 Å with P on Co's site (5 P and 1 Co, which end at 2.06 to 2.80 Å) and from 2.28 to 2.39 Å with Co on P's site (1 P and 5 Co, which end at 2.06 to 2.57 Å). Those atoms are each site's nearest before the swap, and needn't be so afterwards. The distances that shorten by 0.4 Å or more, to under 3.6 Å, are 2 P–P from 3.88 to 3.36 Å.", "The exchanged atoms' moments: Co +1.2 μB, against +0.3 on its own site. Each is counted in a sphere whose size follows the atom's shortest bond, so part of a change can come from that. It changes the crystal's net moment by +0.05 μB.", "A learned potential (PET-OMat) gave DFT its first guesses, and found no other low minimum by pushing the atoms around this pair, leaving aside any in which it goes back. Also relaxed: Co–P (2.34 Å), 0.51 eV higher; Co–P (2.32 Å), 0.69 eV higher; Co–P (2.24 Å), 0.70 eV higher. That comparison is only on the relaxation's coarser k-points. The relaxation kept any symmetry that the pair has, which may be all that stops its atoms from going back.", "The remaining notes are on the crystal's structure and ground state.", "Learned potentials relaxed some other structures of this formula and put them higher, and DFT didn't calculate them, so one may still be lower.", "DFT often gives a metal weak moments that the real one lacks, so this one's may not be real."]}, "run_times": {"this_property": ["The learned potential PET-OMat, relaxations of a supercell with an antisite pair (64 atoms, 4 defect positions): 28 s on 16 vCPUs (AMD EPYC).", "r²SCAN relaxation in a fixed cell, 5 runs (64 atoms, 3×3×3 k-mesh, spin-polarised): from 1.8 min (4 steps) to 3.7 min (6 steps) on 16 vCPUs (AMD EPYC), summing to 13 min.", "r²SCAN single point, 6 runs (spin-polarised): from 22 s (8 atoms, 1,728 k-points) to 6.7 min (64 atoms, 6×6×6 k-mesh) on 16 vCPUs (AMD EPYC), summing to 15 min.", "r²SCAN single point (8 atoms, 216 k-points, spin-polarised): 13 s on 4 vCPUs (AMD EPYC).", "Together these used 7.8 vCPU-hours.", "Its runs, timed or not, include those on the perfect crystal."]}}